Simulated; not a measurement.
{"material": "amorphous CaO on 4H-SiC", "family": "amorphous insulators on GaN and silicon carbide", "design": {"channel": "4H-SiC", "host": "Ca", "guest": null, "share": 0.2, "nitrogen": 0}, "what": "one cell of amorphous CaO", "formula": "Ca56O56", "method": "Quenched from the melt with the learned potential PET-MAD, which also gave the vibrations, and relaxed with its cell in r²SCAN (our DFT code). The gap with vibrations is from one snapshot, so its difference from the gap at rest is noisy. A gap is at Γ. It passes over one filled level for every 20 anions, and up to as many empty ones that are spread over fewer than ten atoms. Our DFT code is version 0.2.0, and VASP is version 6.6.1, in our patched build r10. PET-MAD gives forces in two ways, as the gradient of its energy and by a quicker direct prediction, which needn't agree with it. This cell was quenched with the gradient, and the glasses in the method's own check against measurements with the direct forces. The optical permittivity is from r²SCAN in VASP.", "check_against_measurements": {"summary": "Barriers for holes were compared with 18 photoemission values from three groups, mostly of simple oxides on GaN. A change of insulator within one group's values was 0.63 eV off, against 1.03 eV for predicting no change, but among the metal oxides alone it was hardly better than predicting no change. Barriers for electrons failed the same check (1.6 eV off, no better than no change), and oxynitrides, the interface's own dipole and the other properties are unchecked.", "properties": {"barrier for holes": {"bar": "missed, with an error in a change of 0.63 eV, where 0.5 was allowed and predicting no change gives 1.03", "least_change_taken_as_resolved": "0.65 eV"}}, "failed": {"barrier for electrons": "an error in a change of 1.63 eV, against a bar of 0.50 and 1.60 for predicting no change"}}, "known_limit": "Against 12 measured cases on GaN and SiC, ten of this method's conduction edges were within about 0.8 eV, as often high as low. MgO's was about 3 eV too low, and that of an oxide of Al and Ti 1.5 eV too high. So a change in the barrier for electrons between insulators was no better than predicting none.", "caveats": ["By our own rule, a cell is partly crystallised if its cations' strongest Bragg peak is over half a perfect crystal's. Glassy ones have 0.15 to 0.4 of it, and some lie between.", "The hybrid's gaps of these glasses can miss those of real films by about 2 eV either way. Silica's is 9.9 eV against a measured 8.9 (Afanas'ev and Stesmans, 2000), and MgO's barriers on GaN are 2.3 eV for holes and 0.1 for electrons, against a measured 1.2 and 2.8 (Supardan and colleagues, 2019)."], "quench_ps": 13.8, "partly_crystallised": false, "density_g_cm3": 3.037, "optical_permittivity_zz": 3.402, "gap_ev": {"r2scan": 3.435, "hse06": 4.364, "dielectric_dependent_pbe0": 5.468, "dielectric_dependent_pbe0_with_vibrations": 5.112}, "cations": {"Ca": {"anions_around": 5.268, "median_bond_angstrom": 2.344}}, "largest_force_left_ev_angstrom": 0.014, "structure_from_learned_potential": {"lattice_angstrom": [[12.062, 0.0, 0.0], [0.0, 12.062, 0.0], [0.0, 0.0, 12.062]], "sites_fractional": [["O", 0.5986, 0.2238, 0.808], ["O", 0.4551, 0.1751, 0.5696], ["Ca", 0.9304, 0.0978, 0.8021], ["O", 0.2348, 0.8266, 0.0923], ["Ca", 0.4926, 0.6045, 0.8483], ["Ca", 0.2874, 0.2001, 0.6676], ["Ca", 0.5199, 0.3376, 0.6587], ["Ca", 0.8168, 0.6725, 0.512], ["O", 0.141, 0.3261, 0.9861], ["Ca", 0.3789, 0.0536, 0.4375], ["O", 0.8806, 0.2587, 0.7186], ["Ca", 0.1237, 0.971, 0.4382], ["Ca", 0.8742, 0.2028, 0.308], ["O", 0.1872, 0.1208, 0.5344], ["O", 0.9898, 0.7272, 0.0505], ["Ca", 0.3301, 0.8458, 0.7203], ["Ca", 0.7648, 0.5782, 0.7826], ["O", 0.8577, 0.5317, 0.6308], ["O", 0.1813, 0.8581, 0.8406], ["Ca", 0.1496, 0.6926, 0.1859], ["O", 0.9681, 0.0033, 0.1096], ["Ca", 0.1022, 0.7174, 0.4532], ["Ca", 0.2785, 0.4406, 0.9403], ["Ca", 0.9566, 0.4321, 0.3355], ["Ca", 0.8099, 0.3614, 0.5814], ["O", 0.1784, 0.5603, 0.8348], ["Ca", 0.3923, 0.5616, 0.1773], ["Ca", 0.0415, 0.8857, 0.9682], ["O", 0.7871, 0.3661, 0.2542], ["O", 0.6458, 0.6416, 0.4327], ["O", 0.2577, 0.3536, 0.319], ["O", 0.0322, 0.273, 0.2244], ["O", 0.7298, 0.7505, 0.6669], ["Ca", 0.2707, 0.4773, 0.6824], ["O", 0.4136, 0.2292, 0.0173], ["O", 0.8775, 0.9179, 0.8913], ["O", 0.247, 0.0465, 0.3064], ["O", 0.9524, 0.9912, 0.6423], ["O", 0.5073, 0.7129, 0.158], ["Ca", 0.8088, 0.7626, 0.0106], ["Ca", 0.8032, 0.0352, 0.0237], ["Ca", 0.2614, 0.5055, 0.4263], ["Ca", 0.2585, 0.1885, 0.9097], ["Ca", 0.3613, 0.76, 0.4729], ["O", 0.207, 0.0749, 0.0473], ["O", 0.7402, 0.0805, 0.3488], ["Ca", 0.025, 0.3282, 0.8351], ["O", 0.6621, 0.1308, 0.0939], ["Ca", 0.7643, 0.3022, 0.8704], ["O", 0.7242, 0.8787, 0.1354], ["Ca", 0.1348, 0.9635, 0.1853], ["Ca", 0.5511, 0.5758, 0.5746], ["Ca", 0.5435, 0.1002, 0.9632], ["O", 0.6541, 0.6856, 0.9181], ["O", 0.6178, 0.9555, 0.8591], ["O", 0.4167, 0.7762, 0.8772], ["O", 0.1235, 0.3647, 0.6683], ["Ca", 0.3838, 0.8407, 0.2172], ["Ca", 0.541, 0.0722, 0.7161], ["O", 0.4728, 0.7486, 0.6248], ["Ca", 0.9225, 0.6749, 0.2375], ["Ca", 0.608, 0.0214, 0.2303], ["O", 0.671, 0.0022, 0.5931], ["Ca", 0.6606, 0.7454, 0.2695], ["O", 0.2821, 0.6661, 0.3246], ["O", 0.3603, 0.3455, 0.7866], ["O", 0.4548, 0.9734, 0.0961], ["Ca", 0.1524, 0.3984, 0.1627], ["O", 0.6733, 0.3931, 0.015], ["O", 0.8984, 0.4757, 0.898], ["O", 0.8923, 0.1973, 0.9535], ["Ca", 0.0392, 0.1761, 0.0648], ["Ca", 0.3124, 0.9454, 0.9586], ["O", 0.4039, 0.4601, 0.5383], ["O", 0.9819, 0.0581, 0.3709], ["Ca", 0.5853, 0.7998, 0.7722], ["O", 0.9608, 0.6067, 0.4061], ["O", 0.3515, 0.0395, 0.7804], ["Ca", 0.6121, 0.5614, 0.0719], ["Ca", 0.671, 0.4746, 0.3488], ["Ca", 0.0422, 0.5615, 0.9805], ["Ca", 0.6229, 0.2922, 0.1673], ["Ca", 0.1385, 0.2069, 0.3616], ["Ca", 0.8431, 0.441, 0.0919], ["Ca", 0.8838, 0.9339, 0.2636], ["O", 0.4442, 0.5145, 0.9908], ["O", 0.2258, 0.8607, 0.5529], ["O", 0.0567, 0.8231, 0.3004], ["Ca", 0.0301, 0.2155, 0.6008], ["Ca", 0.3568, 0.133, 0.1668], ["O", 0.4752, 0.886, 0.3836], ["O", 0.7616, 0.6197, 0.1662], ["Ca", 0.5586, 0.8334, 0.0174], ["O", 0.636, 0.3501, 0.496], ["O", 0.5966, 0.4958, 0.7396], ["Ca", 0.6206, 0.1594, 0.466], ["Ca", 0.4414, 0.3325, 0.3865], ["Ca", 0.6209, 0.8396, 0.5073], ["Ca", 0.0387, 0.5302, 0.6631], ["O", 0.7887, 0.8333, 0.3995], ["O", 0.5216, 0.4407, 0.2498], ["Ca", 0.5104, 0.35, 0.9167], ["Ca", 0.8389, 0.0007, 0.4899], ["O", 0.1086, 0.1472, 0.7859], ["O", 0.1793, 0.5945, 0.5612], ["Ca", 0.2513, 0.7048, 0.9391], ["Ca", 0.1343, 0.9806, 0.6985], ["Ca", 0.7947, 0.9113, 0.7274], ["O", 0.006, 0.5192, 0.1717], ["O", 0.9402, 0.2984, 0.4617], ["O", 0.2256, 0.5606, 0.0787], ["O", 0.4908, 0.1611, 0.3149]]}, "structure_after_r2scan": {"lattice_angstrom": [[11.851, 0.042, -0.088], [0.042, 12.154, -0.065], [-0.088, -0.065, 11.923]], "sites_fractional": [["O", 0.5918, 0.2258, 0.8133], ["O", 0.4538, 0.1655, 0.5819], ["Ca", 0.9232, 0.0888, 0.7876], ["O", 0.2225, 0.8339, 0.0966], ["Ca", 0.5129, 0.6493, 0.8155], ["Ca", 0.2847, 0.2482, 0.643], ["Ca", 0.517, 0.3265, 0.6671], ["Ca", 0.8143, 0.6664, 0.502], ["O", 0.137, 0.3442, 0.9763], ["Ca", 0.3699, 0.0502, 0.448], ["O", 0.8673, 0.2433, 0.6932], ["Ca", 0.1063, 0.971, 0.4598], ["Ca", 0.851, 0.1789, 0.2636], ["O", 0.1946, 0.1231, 0.5327], ["O", 0.9847, 0.7241, 0.0533], ["Ca", 0.2684, 0.7504, 0.7361], ["Ca", 0.7816, 0.5743, 0.769], ["O", 0.8259, 0.5065, 0.599], ["O", 0.1501, 0.8716, 0.8226], ["Ca", 0.1425, 0.6974, 0.1886], ["O", 0.9522, 0.0052, 0.1017], ["Ca", 0.1043, 0.715, 0.4501], ["Ca", 0.2939, 0.4518, 0.9538], ["Ca", 0.945, 0.4177, 0.3106], ["Ca", 0.7991, 0.3383, 0.5474], ["O", 0.2207, 0.5987, 0.8534], ["Ca", 0.3934, 0.5737, 0.2143], ["Ca", 0.0524, 0.8823, 0.9813], ["O", 0.7771, 0.3548, 0.2552], ["O", 0.6263, 0.6449, 0.4425], ["O", 0.2458, 0.3453, 0.3213], ["O", 0.0141, 0.2691, 0.2015], ["O", 0.8258, 0.7432, 0.6753], ["Ca", 0.2597, 0.4904, 0.7004], ["O", 0.4235, 0.2632, 0.0379], ["O", 0.8858, 0.9108, 0.8699], ["O", 0.253, 0.03, 0.306], ["O", 0.9841, 0.9916, 0.6225], ["O", 0.4808, 0.7286, 0.152], ["Ca", 0.8147, 0.7872, 0.0098], ["Ca", 0.7897, 0.0444, 0.0085], ["Ca", 0.2399, 0.4914, 0.4395], ["Ca", 0.2682, 0.2063, 0.9072], ["Ca", 0.3584, 0.7548, 0.4826], ["O", 0.2053, 0.0842, 0.0507], ["O", 0.7389, 0.0758, 0.3699], ["Ca", 0.0232, 0.3298, 0.8213], ["O", 0.679, 0.1439, 0.1185], ["Ca", 0.758, 0.3108, 0.8407], ["O", 0.7171, 0.8803, 0.144], ["Ca", 0.1157, 0.9744, 0.1993], ["Ca", 0.5427, 0.5399, 0.5685], ["Ca", 0.5406, 0.1243, 0.9773], ["O", 0.6758, 0.7094, 0.9069], ["O", 0.633, 0.9812, 0.8965], ["O", 0.4088, 0.7987, 0.8814], ["O", 0.1253, 0.3637, 0.6609], ["Ca", 0.3709, 0.8728, 0.2223], ["Ca", 0.5282, 0.0641, 0.7334], ["O", 0.4492, 0.6939, 0.6358], ["Ca", 0.9119, 0.6573, 0.2282], ["Ca", 0.6055, 0.0275, 0.2361], ["O", 0.6614, 0.9717, 0.6212], ["Ca", 0.6381, 0.7554, 0.2748], ["O", 0.2663, 0.6554, 0.3452], ["O", 0.3534, 0.3499, 0.7958], ["O", 0.4527, 0.9921, 0.0996], ["Ca", 0.1506, 0.3962, 0.1589], ["O", 0.6774, 0.4004, 0.0103], ["O", 0.9022, 0.47, 0.8835], ["O", 0.8814, 0.2069, 0.9402], ["Ca", 0.0404, 0.1733, 0.0407], ["Ca", 0.3067, 0.9492, 0.9516], ["O", 0.3775, 0.4261, 0.551], ["O", 0.9872, 0.0612, 0.3514], ["Ca", 0.7191, 0.8664, 0.7762], ["O", 0.9681, 0.5879, 0.4031], ["O", 0.3505, 0.0667, 0.8105], ["Ca", 0.626, 0.5781, 0.0512], ["Ca", 0.6716, 0.4891, 0.3362], ["Ca", 0.0483, 0.5635, 0.9725], ["Ca", 0.6022, 0.3085, 0.1591], ["Ca", 0.1176, 0.2071, 0.3568], ["Ca", 0.8593, 0.3875, 0.0673], ["Ca", 0.8733, 0.9249, 0.2703], ["O", 0.4563, 0.5491, 0.969], ["O", 0.2159, 0.8503, 0.5623], ["O", 0.0411, 0.8192, 0.3026], ["Ca", 0.03, 0.2022, 0.5983], ["Ca", 0.3477, 0.1423, 0.1734], ["O", 0.4719, 0.8816, 0.3942], ["O", 0.7355, 0.6161, 0.2024], ["Ca", 0.5548, 0.8514, 0.0085], ["O", 0.6149, 0.3472, 0.496], ["O", 0.6019, 0.4864, 0.7474], ["Ca", 0.6077, 0.1574, 0.4713], ["Ca", 0.4348, 0.3283, 0.3894], ["Ca", 0.6064, 0.8246, 0.5179], ["Ca", 0.0102, 0.4836, 0.5708], ["O", 0.775, 0.8309, 0.4088], ["O", 0.5103, 0.4425, 0.2635], ["Ca", 0.5177, 0.3791, 0.9059], ["Ca", 0.82, 0.9836, 0.5126], ["O", 0.1011, 0.1557, 0.7894], ["O", 0.1648, 0.599, 0.5791], ["Ca", 0.3238, 0.6905, 0.9979], ["Ca", 0.193, 0.0111, 0.7063], ["Ca", 0.9847, 0.8346, 0.7216], ["O", 0.9941, 0.5084, 0.1517], ["O", 0.9755, 0.3182, 0.4612], ["O", 0.236, 0.5563, 0.1037], ["O", 0.4833, 0.1564, 0.3236]]}, "run_times": ["r²SCAN and HSE06 on the channel's crystal in our DFT code (8 atoms): 8 s on 16 vCPUs (Intel Xeon).", "melt and quench of the insulator on the channel with PET-MAD, 10 runs (284 atoms): 600 to 3,701 s each on 16 vCPUs (AMD EPYC, Intel Xeon).", "r²SCAN relaxation of the stack in our DFT code, 10 runs (380 atoms): 339 to 918 s each on 16 vCPUs (AMD EPYC, Intel Xeon).", "melt, quench and vibrations of the glass with PET-MAD, on its energy's gradient, 6 runs (112 atoms): 2,857 to 2,943 s each on 4 vCPUs (AMD EPYC).", "r²SCAN relaxation of the glass in our DFT code, 6 runs (112 atoms): 102 to 581 s each on 16 vCPUs (AMD EPYC, Intel Xeon).", "levels of the glass in our DFT code, once with HSE06 and twice with dielectric-dependent PBE0, 6 runs (112 atoms): 280 to 497 s each on 16 vCPUs (AMD EPYC)."]}